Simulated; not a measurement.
{"formula": "FePt2Cu", "space_group": "P4/mmm", "property": "Bader charges", "method": {"name": "r²SCAN, with Bader's analysis of the density", "program": "our DFT code", "known_error": "In our tests on over 100 crystals, our DFT code's and VASP's mean charges of an element differed by 0.01 e in the median, and by about 0.3 e at most, in perchlorates, where our DFT code's match a calculation with all the electrons."}, "notes": ["A Bader charge is not an oxidation state: in a salt it's usually smaller, and in an alloy it also counts how the atoms share the space.", "Our own script averages the atoms' charges, and gives any maximum of the density on a bond between two like atoms of a non-metal or metalloid to those atoms.", "Electrons between the atoms, as in an electride, count as an atom's unless the density has a maximum there.", "The values leave out spin–orbit coupling.", "The remaining notes are on the crystal's structure and ground state.", "r²SCAN puts the magnetic metals Cr, Fe and Co too low in energy beside many of their compounds, so one that has been made can seem unstable, most of all where that element is among its competing phases.", "r²SCAN can give a metal moments that are too large, or that the real one lacks, and can choose the wrong order."], "caution": "The crystal's structure or ground state is in some doubt; see the notes after the results.", "structure": {"cell": {"a": 3.933, "c": 3.539}, "sites": [["Fe", "1a", 0, 0, 0], ["Pt", "2e", 0, 0.5, 0.5], ["Cu", "1c", 0.5, 0.5, 0]], "relaxed_in": "r²SCAN", "starting_structure": "a calculated one from the Materials Project"}, "values": {"mean_charges_e": {"Fe": 0.94, "Pt": -0.63, "Cu": 0.32}, "mean_basin_volumes_Å3": {"Fe": 9.6, "Pt": 17.4, "Cu": 10.2}}, "ground_state": {"method": "r²SCAN", "program": "our DFT code", "energy_above_hull_meV_per_atom": 21, "magnetic_order": "antiferromagnetic"}, "notes_on_the_results": {"notes": ["The remaining notes are on the crystal's structure and ground state.", "The crystal lies 21 meV per atom above another structure of this formula, one from OQMD in space group I4/mmm."]}, "run_times": {"this_property": ["Our DFT code, r²SCAN single point with Bader charges (8 atoms, 784 k-points, spin-polarised): 41 s on 4 vCPUs (AMD EPYC)."]}}